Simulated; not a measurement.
{"material": "amorphous Y₅₆Hf₂₇Al₁₂Ta₅ oxide", "family": "amorphous high-κ oxides", "design": {"base": "Y", "second": "Hf", "second_percent": 27, "third": "Al", "third_percent": 12, "fourth": "Ta", "fourth_percent": 5, "nitrogen": 0}, "nominal_atomic_percent": {"Al": 4.47, "Hf": 10.06, "O": 62.76, "Ta": 1.86, "Y": 20.86}, "method": "One cell of this glass, which learned potentials quenched from the melt and DFT then relaxed. One cell's values scatter about the glass's. Springs kept the hot anions from pairing. So fast a quench leaves more disorder than a real glass has, and the composition may really crystallise or unmix. VASP then calculated the cells in r²SCAN+rVV10 at one k-point, without spin. A cell counts as relaxed if no force is over 0.15 eV/Å. A learned potential proposes how the ions follow a strain or a field, and directions in which it slides are pinned. That can leave one cell's modulus a fifth too high. The moduli are Voigt's averages, an upper bound. Neighbours are counted within 1.32 times the cation's usual distance to its three nearest anions, and their means are over the cations. The mean bond length averages each kind of bond's median. The formation energy is from the elements' crystals and molecules, whose runs had their own cutoff and k-meshes, with no correction. The electrons' responses are plain r²SCAN's. The spectrum is of independent electrons on a finer mesh, with the empty bands raised by HSE06's shift. Tauc's line is fitted where α is 30,000 to 200,000 per cm, and no gap is given where it ends well below the cells' lowest transitions. The index is at 633 nm, from ε∞ in a finite field, with that spectrum's dispersion.", "check_against_measurements": {"summary": "Against measurements on dense films and bulk glasses of oxides and oxynitrides, this method's mean error, and its root-mean-square error in a change, were: density 1% low and 5% (45 cases); Young's modulus 18% low and 21% (29 cases); index 1% high and 3% (34 cases); dielectric constant κ 3% low and 37% (76 cases); Tauc gap 13% low and 23% (31 cases, and 1 with no value). Over amorphous materials of all sorts, they were 1% high and 2% for 50 bond lengths, and 1% high and 13% for 53 coordination numbers. No formation energy or thermal conductivity was compared.", "properties": {"density": {"bar": "met", "least_change_taken_as_resolved": "12%"}, "Young's modulus": {"bar": "missed, with an error in a change of 21% (23% among films), against a bar of 11% and 64% for predicting no change", "least_change_taken_as_resolved": "26%"}, "refractive index": {"bar": "missed, with an error in a change of 4.1% among films, against a bar of 3.5% and 19% for predicting no change", "least_change_taken_as_resolved": "7%"}, "dielectric constant κ": {"bar": "missed, with an error in a change of 37% (45% among films), against a bar of 15% and 90% for predicting no change", "least_change_taken_as_resolved": "57%"}, "Tauc gap": {"bar": "missed, with an error in a change of 23%, against a bar of 9% and 39% for predicting no change", "least_change_taken_as_resolved": "26%"}, "mean bond length": {"bar": "missed, with an error in a change of 2.7% among films, against a bar of 2% and 22% for predicting no change", "least_change_taken_as_resolved": "4%"}, "mean coordination number": {"bar": "missed, with an error in a change of 13% (15% among films), against a bar of 10% and 69% for predicting no change", "least_change_taken_as_resolved": "17%"}}}, "atoms_in_the_cell": {"Al": 4, "Hf": 10, "O": 61, "Ta": 2, "Y": 20}, "density_g_per_cm3": 6.507, "youngs_modulus_gpa": 128.391, "mean_coordination": 6.222, "mean_bond_length_angstrom": 2.19, "formation_energy_ev_per_atom": -3.76, "static_dielectric_constant": 17.007, "refractive_index": 1.99, "tauc_gap_ev": 5.493, "bulk_modulus_gpa": 97.379, "shear_modulus_gpa": 50.143, "electronic_dielectric_constant": 3.855, "hse06_gap_between_levels_at_gamma_ev": 5.495, "failures": [], "structure_from_the_learned_potential": {"cubic_cell_side_angstrom": 10.873, "positions_angstrom": {"Al": [[10.174, 6.036, 6.664], [9.666, 3.182, 5.956], [4.13, 2.058, 2.092], [7.273, 3.066, 9.023]], "Hf": [[2.611, 9.598, 3.396], [9.807, 8.69, 7.944], [3.987, 1.872, 5.3], [8.271, 6.463, 2.964], [5.759, 7.257, 0.977], [0.774, 6.437, 10.045], [7.152, 8.012, 6.217], [0.747, 6.55, 2.321], [9.48, 1.271, 3.384], [6.899, 3.004, 3.437]], "O": [[0.171, 5.714, 8.197], [1.361, 5.113, 0.902], [8.091, 9.666, 7.403], [0.337, 10.819, 10.597], [6.983, 4.632, 8.34], [2.332, 2.772, 5.938], [2.934, 2.498, 0.891], [8.35, 0.06, 10.418], [10.675, 2.484, 4.648], [4.079, 8.823, 1.993], [10.604, 2.56, 7.326], [7.886, 1.859, 7.902], [4.05, 0.019, 4.32], [8.763, 8.275, 9.761], [9.741, 7.758, 2.361], [4.985, 0.568, 1.686], [0.313, 1.994, 2.084], [1.213, 8.089, 3.608], [5.926, 6.477, 5.845], [10.121, 5.213, 2.793], [0.483, 2.543, 10.34], [3.651, 8.715, 10.068], [7.238, 0.848, 3.423], [8.519, 2.992, 10.285], [7.522, 6.27, 1.059], [2.654, 5.941, 9.488], [8.497, 2.678, 2.177], [10.789, 10.519, 7.837], [5.859, 2.605, 9.914], [9.47, 0.133, 5.132], [3.718, 8.226, 4.618], [9.899, 5.64, 10.641], [2.368, 5.763, 3.57], [7.154, 4.956, 3.806], [6.2, 9.281, 0.789], [0.44, 8.262, 9.198], [6.009, 7.081, 9.842], [10.734, 7.806, 6.285], [3.241, 2.513, 3.508], [8.126, 2.605, 5.182], [9.756, 10.447, 2.446], [5.659, 8.613, 7.625], [2.4, 10.706, 1.673], [8.583, 6.996, 7.44], [5.446, 3.211, 4.986], [6.412, 9.623, 5.242], [6.337, 7.539, 2.997], [2.823, 8.403, 7.325], [2.871, 0.437, 10.185], [5.26, 1.02, 6.713], [5.594, 3.022, 1.953], [0.893, 7.773, 0.754], [9.047, 4.782, 6.18], [8.452, 7.632, 4.676], [4.472, 5.87, 1.55], [5.37, 0.044, 9.99], [1.245, 10.459, 4.55], [3.209, 3.365, 9.005], [0.673, 5.205, 5.692], [2.762, 0.352, 7.233], [3.309, 5.707, 6.688]], "Ta": [[4.086, 10.075, 0.414], [1.359, 1.308, 0.62]], "Y": [[10.164, 9.065, 4.217], [7.478, 0.609, 6.116], [4.626, 6.297, 3.842], [4.286, 9.729, 6.302], [6.86, 9.41, 9.425], [10.054, 3.806, 0.897], [3.377, 4.495, 0.099], [5.947, 9.858, 3.113], [4.258, 1.556, 8.765], [9.77, 1.356, 9.153], [8.049, 6.128, 9.631], [9.938, 9.22, 0.582], [4.223, 6.997, 8.285], [1.462, 3.801, 4.054], [6.891, 4.567, 6.175], [1.966, 7.085, 5.647], [6.909, 1.406, 0.538], [1.862, 4.311, 7.596], [1.914, 9.805, 8.831], [0.778, 0.906, 6.194]]}}, "structure_relaxed_by_dft": {"cubic_cell_side_angstrom": 10.853, "positions_angstrom": {"Al": [[10.133, 6.033, 6.669], [9.659, 3.201, 5.933], [4.119, 2.06, 2.086], [7.233, 3.101, 9.006]], "Hf": [[2.613, 9.554, 3.377], [9.79, 8.683, 7.946], [3.962, 1.834, 5.291], [8.26, 6.446, 2.964], [5.742, 7.247, 0.986], [0.816, 6.429, 10.04], [7.153, 7.999, 6.221], [0.752, 6.524, 2.314], [9.458, 1.276, 3.377], [6.879, 3.006, 3.428]], "O": [[0.164, 5.715, 8.203], [1.382, 5.094, 0.898], [8.079, 9.654, 7.379], [0.328, 10.806, 10.569], [6.911, 4.666, 8.334], [2.318, 2.751, 5.931], [2.936, 2.492, 0.88], [8.323, 0.09, 10.371], [10.659, 2.479, 4.635], [4.071, 8.798, 1.986], [10.583, 2.566, 7.307], [7.835, 1.909, 7.864], [4.052, 10.846, 4.292], [8.735, 8.27, 9.751], [9.73, 7.732, 2.352], [4.972, 0.574, 1.683], [0.319, 1.99, 2.081], [1.209, 8.063, 3.606], [5.908, 6.465, 5.875], [10.1, 5.188, 2.804], [0.482, 2.558, 10.304], [3.65, 8.701, 10.047], [7.217, 0.858, 3.444], [8.498, 3.049, 10.243], [7.507, 6.241, 1.065], [2.686, 5.921, 9.459], [8.473, 2.671, 2.154], [10.772, 10.504, 7.826], [5.826, 2.632, 9.91], [9.461, 0.138, 5.125], [3.709, 8.19, 4.61], [9.908, 5.689, 10.675], [2.362, 5.748, 3.569], [7.112, 4.961, 3.812], [6.171, 9.272, 0.786], [0.432, 8.256, 9.218], [6.001, 7.066, 9.829], [10.71, 7.8, 6.284], [3.229, 2.489, 3.505], [8.135, 2.611, 5.142], [9.721, 10.422, 2.437], [5.656, 8.594, 7.618], [2.395, 10.679, 1.657], [8.575, 6.989, 7.443], [5.432, 3.17, 4.98], [6.4, 9.595, 5.23], [6.335, 7.534, 2.991], [2.821, 8.352, 7.311], [2.857, 0.443, 10.151], [5.253, 0.998, 6.691], [5.57, 3.033, 1.949], [0.943, 7.77, 0.773], [9.003, 4.78, 6.197], [8.443, 7.609, 4.673], [4.463, 5.857, 1.562], [5.362, 0.061, 9.964], [1.25, 10.442, 4.524], [3.198, 3.347, 8.976], [0.635, 5.18, 5.689], [2.768, 0.335, 7.19], [3.299, 5.646, 6.643]], "Ta": [[4.072, 10.065, 0.408], [1.357, 1.309, 0.603]], "Y": [[10.151, 9.05, 4.212], [7.455, 0.614, 6.089], [4.634, 6.26, 3.858], [4.286, 9.687, 6.283], [6.836, 9.391, 9.412], [10.038, 3.81, 0.892], [3.421, 4.477, 0.086], [5.945, 9.849, 3.107], [4.261, 1.552, 8.732], [9.74, 1.382, 9.125], [8.048, 6.109, 9.64], [9.942, 9.183, 0.577], [4.26, 6.925, 8.226], [1.46, 3.784, 4.041], [6.857, 4.533, 6.172], [1.956, 7.049, 5.638], [6.886, 1.417, 0.528], [1.828, 4.27, 7.589], [1.919, 9.774, 8.797], [0.764, 0.897, 6.172]]}}, "run_times": ["melt and quench on the learned potential PET-MAD-S 1.6 (with VASP's single points, to correct its pressure), 6 runs (97 to 104 atoms): 6,621 to 14,357 s each on 4 vCPUs (AMD EPYC).", "r²SCAN+rVV10 relaxation in VASP, 6 runs (97 to 104 atoms): 235 to 713 s each on 16 vCPUs (AMD EPYC, Intel Xeon).", "r²SCAN response to a field in VASP, 4 runs (97 to 102 atoms): 1,579 to 2,230 s each on 16 vCPUs (AMD EPYC, Intel Xeon).", "r²SCAN+rVV10 force constants in VASP, 4 runs (97 to 102 atoms): 357 to 1,677 s each on 16 vCPUs (AMD EPYC, Intel Xeon).", "r²SCAN+rVV10 elastic constants in VASP, 6 runs (97 to 104 atoms): 895 to 1,489 s each on 16 vCPUs (AMD EPYC, Intel Xeon).", "HSE06 levels in VASP, 4 runs (97 to 102 atoms): 159 to 689 s each on 16 vCPUs (AMD EPYC, Intel Xeon).", "r²SCAN optical spectrum in VASP, 4 runs (97 to 102 atoms): 713 to 839 s each on 16 vCPUs (Intel Xeon)."]}